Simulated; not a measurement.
{"formula": "Tl8NpSe6", "space_group": "R-3", "property": "relaxed structure and formation energy", "method": {"name": "r²SCAN+rVV10", "program": "dft", "known_error": "On compounds of Pa to Cm in our tests, with or without rVV10, it missed over 50 measured formation enthalpies by 0.07 to 0.08 eV per atom and 147 volumes by 2.2% on average."}, "notes": ["A learned potential took the relaxation's first steps, and DFT finished it. No distortion of lower symmetry was looked for, except any that an order of spins or orbitals brings, so the crystal may be unstable against one.", "The values with spin–orbit coupling rest on a further run, with no atom moved and the spins started along c. All the others leave it out. With Pa to Cm we haven't tested the coupling's effect on the formation energy against measurement, and it can differ much between functionals and between programs.", "The hull is built from a list of measured and predicted phases of these elements, in the same method. Most of those were relaxed by a learned potential and then loosely by DFT, which in a few left the potential's cell as it was.", "In our tests the cohesive energies of Th to Cm missed by up to 1 eV per atom.", "Without spin–orbit coupling, which lowers free atoms of Tl, Pb, Bi and Po, the cohesive energy is too high.", "A label such as Tl1 counts that element's sites, in the structure's order.", "The formation energy is relative to hcp Tl, α-Np and trigonal Se.", "Our list of phases has no other structure of this formula, so none was compared.", "A partly filled 5f shell has several states in r²SCAN, and a calculation can end in one that is up to 0.1 eV per atom above the lowest, with another gap and another ranking of the magnetic orders.", "The moments on neptunium are the spins alone, without the orbital moment, which opposes the spin and is usually as large or larger. The real moments on neptunium, and their order, may be quite different, or they may vanish.", "Neptunium has no stable isotope, so this crystal is radioactive.", "r²SCAN+rVV10 can choose the wrong magnetic order, or give one to a crystal that really has none."], "values": {"formation_energy_eV_per_atom": -0.674, "energy_above_hull_meV_per_atom": 24, "cohesive_energy_eV_per_atom": 3.34, "band_gap_eV": 1.03, "gap_is_direct": true, "least_direct_gap_eV": 1.03, "density_g_per_cm3": 8.25, "volume_Å3_per_atom": 31.47, "magnetic_order": "antiferromagnetic", "kind_of_order_is_decided_in_this_method": true, "net_moment_μB_per_formula_unit": 0.0, "formation_energy_with_spin_orbit_eV_per_atom": -0.613, "band_gap_with_spin_orbit_eV": 0.98, "dimensions_of_bonding": 2, "is_polar": false, "nearest_neighbours_Å": {"Np–Se": 2.85, "Tl–Se": 2.95}, "neighbours": {"Tl1": "6 Se (3 at 3.18 and 3 at 3.23 Å) [TlSe₆ octahedron, angles 80 to 96°]", "Tl2": "3 Se (1 at 2.95, 1 at 2.99 and 1 at 3.20 Å) and 3 Tl (1 at 3.62 and 2 at 3.65 Å)", "Np": "6 Se at 2.85 Å [NpSe₆ octahedron]", "Se": "1 Np at 2.85 Å and 5 Tl at 2.95 to 3.23 Å"}, "lowest_mixture_of_other_formulas": [{"formula": "Tl4NpSe4", "space_group": "C2/m", "share_of_atoms": 0.6, "formation_energy_eV_per_atom": -0.881, "structure_is_from": "Alexandria"}, {"formula": "Tl2Se", "space_group": "P3", "share_of_atoms": 0.4, "formation_energy_eV_per_atom": -0.424, "structure_is_by_analogy": true}], "energy_above_that_mixture_meV_per_atom": 24}, "structure": {"cell": {"a": 7.653, "c": 27.917}, "sites": [["Tl", "6c", 0, 0, 0.331], ["Tl", "18f", 0.0061, 0.3228, 0.2132], ["Np", "3a", 0, 0, 0], ["Se", "18f", 0.0133, 0.3033, 0.0614]], "relaxed_in": "r²SCAN+rVV10", "before_relaxation": {"source": "a calculated one from the Alexandria database", "space_group": "R-3", "cell": {"a": 7.815, "c": 28.483}, "sites": [["Tl", "6c", 0, 0, 0.3321], ["Tl", "18f", 0.0063, 0.3268, 0.2156], ["Np", "3a", 0, 0, 0], ["Se", "18f", 0.0085, 0.298, 0.0601]]}}, "notes_on_the_results": {"notes": ["Through its 6 Se, Tl1 shares edges with 9 Tl and 3 Np, and corners with 6 Tl (Tl–Se–Tl 167 to 171°). Through its 3 Se, Tl2 shares edges with 2 Tl and 1 Np, and corners with 8 Tl (Tl–Se–Tl 86 to 171°) and 1 Np. Through its 6 Se, Np shares edges with 12 Tl, and corners with 6 Tl.", "The strongest bonds, judged by their lengths, form layers, and the shortest contact between those is Tl–Tl at 3.62 Å.", "Its gap is called direct or indirect in the zone of the magnetic cell, which is twice as large as the crystal's primitive cell and folds its bands. r²SCAN puts the filled 5f levels of neptunium too high and the empty ones too low, so the real gap may be much wider than r²SCAN's."]}, "run_times": {"relaxation_and_ground_state": ["The learned potential PET-OMat, first guess at the structure, which DFT may not use (15 atoms): 11 s on 4 vCPUs (AMD EPYC).", "r²SCAN+rVV10 single point (15 atoms, 25 k-points, spin-polarised): 5.0 min on 4 vCPUs (Intel Xeon).", "r²SCAN+rVV10 single point, 9 runs (spin-polarised, light settings): from 35 s (15 atoms, 32 k-points) to 13 min (30 atoms, 54 k-points) on 16 vCPUs (Intel Xeon), summing to 23 min.", "r²SCAN+rVV10 single point, 2 runs (30 atoms, spin-polarised): 8.6 min (64 k-points, light settings) and 11 min (48 k-points) on 32 vCPUs (Intel Xeon).", "r²SCAN+rVV10 relaxation, 4 runs (spin-polarised): from 7.8 min (15 atoms, 81 k-points, 10 steps) to 19 min (30 atoms, 24 k-points, 8 steps) on 16 vCPUs (Intel Xeon), summing to 44 min.", "r²SCAN+rVV10 relaxation, 2 runs (30 atoms, spin-polarised): 18 min (48 k-points, 2 steps) and 26 min (24 k-points, 8 steps) on 32 vCPUs (Intel Xeon).", "r²SCAN+rVV10 single point with band energies, 3 runs (30 atoms, spin-polarised): from 7.1 min (8 k-points, bands at 8 k-points) to 14 min (48 k-points, bands at 36 k-points) on 16 vCPUs (Intel Xeon), summing to 29 min.", "r²SCAN+rVV10+SOC single point with band energies (30 atoms, 8 k-points, bands at 8 k-points): 29 min on 16 vCPUs (Intel Xeon).", "Together these used 68 vCPU-hours."]}}